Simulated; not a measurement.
{"formula": "Hf3Fe2", "space_group": "P4/mmm", "property": "relaxed structure and formation energy", "method": {"name": "r²SCAN", "program": "our DFT code", "known_error": "On magnetic metals in our tests, it missed measured formation enthalpies by 0.08 eV per atom and volumes by 2% on average. Its competing phases and elements may have used any of our builds. Put on one zero, their energies agreed within 0.13 meV per atom in nine of ten, but about one magnetic run in fifty ended in another state."}, "notes": ["A learned potential took the relaxation's first steps, and DFT finished it. No distortion of lower symmetry was looked for, except any that an order of spins or orbitals brings, so the crystal may be unstable against one.", "The values with spin–orbit coupling rest on a further run, with no atom moved and the spins started along c. All the others leave it out. In our tests on six compounds, our DFT code and VASP differed by 0.01 eV per atom on average in the coupling's effect on the formation energy.", "The hull is built from a list of measured and predicted phases of these elements, in the same method. Most of those were relaxed by a learned potential and then loosely by DFT, which in a few left the potential's cell as it was.", "In our tests the cohesive energies of 22 transition metals missed by 0.4 eV per atom on average, and a compound carries its elements' errors in proportion.", "The states at the Fermi level are averaged over about 0.1 eV.", "A label such as Hf1 counts that element's sites, in the structure's order.", "Our list of phases has no other structure of this formula, so none was compared.", "r²SCAN puts the magnetic metals Cr, Fe and Co too low in energy beside many of their compounds, so one that has been made can seem unstable, most of all where that element is among its competing phases. In our tests, the formation energies of CoSb, Co₂P, Zr₂Co, HfCo₂, FeGe, FeSi and Cr₃Si lay about 0.1 to 0.2 eV per atom above measured ones, but those of Pt's alloys with Cr or Fe (CrPt₃, FePt, FePt₃ and Fe₃Pt) lay about as far below.", "r²SCAN can give a metal moments that are too large, or that the real one lacks, and can choose the wrong order."], "values": {"formation_energy_eV_per_atom": -0.077, "energy_above_hull_meV_per_atom": 76, "cohesive_energy_eV_per_atom": 5.76, "band_gap_eV": 0.0, "states_at_fermi_level_per_eV_per_atom": 0.58, "unenhanced_sommerfeld_coefficient_mJ_per_K2_per_mol_of_atoms": 1.38, "density_g_per_cm3": 12.77, "volume_Å3_per_atom": 16.84, "magnetic_order": "antiferromagnetic", "kind_of_order_is_decided_in_this_method": true, "net_moment_μB_per_formula_unit": 0.0, "formation_energy_with_spin_orbit_eV_per_atom": -0.088, "band_gap_with_spin_orbit_eV": 0.0, "states_at_fermi_level_with_spin_orbit_per_eV_per_atom": 0.6, "dimensions_of_bonding": 3, "is_polar": false, "nearest_neighbours_Å": {"Hf–Fe": 2.71, "Hf–Hf": 3.09}, "neighbours": {"Hf1": "8 Fe at 2.73 Å and 6 Hf (2 at 3.10 and 4 at 3.17 Å)", "Hf2": "12 Hf (8 at 3.12 and 4 at 3.17 Å) [cuboctahedron]", "Hf3": "8 Fe (4 at 2.72 and 4 at 2.74 Å) and 6 Hf (1 at 3.09, 1 at 3.10 and 4 at 3.17 Å)", "Hf4": "4 Fe at 2.71 Å and 9 Hf (1 at 3.09, 4 at 3.12 and 4 at 3.17 Å)", "Fe1": "8 Hf (4 at 2.72 and 4 at 2.73 Å) and 6 Fe (1 at 3.11, 1 at 3.12 and 4 at 3.17 Å)", "Fe2": "8 Hf (4 at 2.71 and 4 at 2.74 Å) and 5 Fe (1 at 3.12 and 4 at 3.17 Å)"}, "lowest_mixture_of_other_formulas": [{"formula": "HfFe2", "space_group": "Fd-3m", "share_of_atoms": 0.6, "formation_energy_eV_per_atom": -0.256, "structure_is_from": "the Materials Project"}, {"formula": "Hf", "share_of_atoms": 0.4}], "energy_above_that_mixture_meV_per_atom": 76}, "structure": {"cell": {"a": 3.174, "c": 16.711}, "sites": [["Hf", "1a", 0, 0, 0], ["Hf", "1d", 0.5, 0.5, 0.5], ["Hf", "2g", 0, 0, 0.1853], ["Hf", "2g", 0, 0, 0.37], ["Fe", "2h", 0.5, 0.5, 0.093], ["Fe", "2h", 0.5, 0.5, 0.2795]], "relaxed_in": "r²SCAN", "before_relaxation": {"source": "a calculated one from the Alexandria database", "space_group": "P4/mmm", "cell": {"a": 3.149, "c": 16.879}, "sites": [["Hf", "1a", 0, 0, 0], ["Hf", "1d", 0.5, 0.5, 0.5], ["Hf", "2g", 0, 0, 0.1857], ["Hf", "2g", 0, 0, 0.3711], ["Fe", "2h", 0.5, 0.5, 0.0927], ["Fe", "2h", 0.5, 0.5, 0.2777]]}}, "notes_on_the_results": {"notes": ["The formation energy is relative to hcp Hf and ferromagnetic bcc Fe.", "The relaxed crystal is itself among the listed phases, one from Alexandria."]}, "run_times": {"relaxation_and_ground_state": ["The learned potential PET-OMat, first guess at the structure, which DFT may not use (10 atoms): 7 s on 4 vCPUs (AMD EPYC).", "Our DFT code, r²SCAN single point, 19 runs (10 atoms): from 16 s (324 k-points, light settings) to 4.5 min (512 k-points, spin-polarised) on 4 vCPUs (Intel Xeon), summing to 39 min.", "Our DFT code, r²SCAN single point, 21 runs (spin-polarised): from 30 s (20 atoms, 144 k-points, light settings) to 3.3 min (40 atoms, 128 k-points, light settings) on 16 vCPUs, summing to 28 min.", "Our DFT code, r²SCAN relaxation, 10 runs: from 9 s (10 atoms, 288 k-points, 5 steps) to 4.4 min (20 atoms, 256 k-points, spin-polarised, 4 steps) on 16 vCPUs, summing to 15 min.", "Our DFT code, r²SCAN single point, 3 runs (20 atoms, spin-polarised, light settings): from 63 s (196 k-points) to 3.2 min (200 k-points) on 16 vCPUs, summing to 7.0 min.", "Our DFT code, r²SCAN single point (10 atoms, 288 k-points, spin-polarised, light settings): 2.1 min on 4 vCPUs (Intel Xeon).", "Our DFT code, r²SCAN relaxation, 3 runs (20 atoms, 144 k-points, spin-polarised, 6 steps): 3.9 to 7.7 min each on 16 vCPUs, summing to 16 min.", "Our DFT code, r²SCAN single point with band energies (20 atoms, 256 k-points, bands at 113 k-points, spin-polarised): 83 s on 16 vCPUs (AMD EPYC).", "Our DFT code, r²SCAN single point with density of states (20 atoms, 81 k-points, 648-point k-mesh for the density of states, spin-polarised): 30 s on 16 vCPUs (AMD EPYC).", "Our DFT code, r²SCAN+SOC single point with density of states (20 atoms, 81 k-points, 648-point k-mesh for the density of states): 6.8 min on 16 vCPUs (Intel Xeon).", "Together these used 22 vCPU-hours."]}}